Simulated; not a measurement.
{"formula": "Cu2GaAlSe2S2", "space_group": "C2", "property": "point defect", "of": {"defect": "S vacancy"}, "method": {"name": "r²SCAN supercell at one k-point, searched from several starting structures in PBEsol, corrected for its size, and set against HSE06's band edges", "program": "VASP 6.6.1, with our DFT code for the band edges and the permittivity, and pydefect 0.10.1 for the correction", "known_error": "Seven anion vacancies' levels were 0.6 eV from measured ones on average; formation energies were 0.5 eV off for Schottky and Frenkel pairs, nearly all in halides, and a like calculation of neutral oxygen vacancies was 0.8 eV off."}, "notes": ["Charges from +2 to −4 were calculated, in a supercell of 48 atoms whose images lie 10.2 Å apart. There, at one mean-value k-point, away from Γ, VASP relaxed 19 defect structures with PBEsol, and then, with r²SCAN, the best at each charge that the defect held. A relaxation stops, often at its first step in the second functional, once it is predicted to gain under 4 meV more in the first or 8 meV in the second, and that gain is counted. One that runs out of steps may have up to 50 meV left. The size correction (after Kumagai and Oba) uses a static permittivity of 9.2 to 9.9 by axis.", "The remaining notes are on the crystal's structure and ground state.", "r²SCAN puts Cu's and Ag's filled d levels too high, so such a compound's gap is typically 0.6 to 1.1 eV too narrow, and can close."], "caution": "Some of these results are doubtful; see the notes after them.", "values": {"host_band_gap_eV": 2.17, "stable_charges": [2, 0, -1, -2], "transition_levels": [{"charges": "+2/0", "above_valence_band_eV": 0.35, "below_conduction_band_eV": 1.82}, {"charges": "0/-1", "above_valence_band_eV": 1.54, "below_conduction_band_eV": 0.63}, {"charges": "-1/-2", "above_valence_band_eV": 1.88, "below_conduction_band_eV": 0.29}], "formation_energy_with_fermi_level_at_valence_band_top_eV": {"+2": 1.27, "+1": 2.59, "0": 1.97, "-1": 3.51, "-2": 5.39, "-3": 7.84, "-4": 10.48}, "formation_energy_with_fermi_level_in_mid_gap_eV": 1.97, "growth_for_these_energies": {"favours_the_defect": "most", "chemical_potentials_from_elements_at_0_K_eV": {"S": -1.35}, "in_equilibrium_with": ["the phases into which the crystal would decompose, in its place", "elemental Cu", "solid CuAlS₂ from the Materials Project", "solid CuGaSe₂ from the Materials Project", "solid GaSe from the Materials Project", "solid CuAlSe₂ from the Materials Project"]}, "opposite_growth": {"chemical_potentials_from_elements_at_0_K_eV": {"S": -0.28}, "in_equilibrium_with": ["the phases into which the crystal would decompose, in its place", "elemental Se", "solid CuGaSe₂ from the Materials Project", "solid CuGaS₂ from the Materials Project"], "adds_to_formation_energy_eV": 1.07}, "unpaired_electrons": {"+2": 0, "0": 0, "-1": 1, "-2": 0}, "capture_of_a_carrier": {"charge_before": -1, "captures": "hole", "zero_phonon_line_eV": 1.55, "relaxation_energy_eV": 0.25, "mean_phonon_energy_meV": null, "huang_rhys_factor": null, "classical_barrier_to_nonradiative_capture_eV": null, "emission_peak_if_radiative_eV": 1.3, "emission_width_at_300_K_eV": 0.27}}, "structure": {"cell": {"a": 7.705, "b": 10.788, "c": 5.462, "beta": 135.1}, "sites": [["Cu", "2a", 0, 0, 0], ["Cu", "2b", 0, 0.2795, 0.5], ["Ga", "2a", 0, 0.5131, 0], ["Al", "2b", 0, 0.7711, 0.5], ["Se", "4c", 0.2442, 0.1417, 0.9971], ["S", "4c", 0.249, 0.8897, 0.5072]], "relaxed_in": "r²SCAN", "starting_structure": "a calculated one from the Materials Project"}, "ground_state": {"method": "r²SCAN", "program": "our DFT code", "energy_above_hull_meV_per_atom": 30, "magnetic_order": "none"}, "notes_on_the_results": {"notes": ["Aligned by the mean electrostatic potential, HSE06's valence-band top lies 0.70 eV below r²SCAN's, and its conduction-band bottom 0.13 eV above r²SCAN's, whose gap is 1.34 eV with the supercell's settings. Unless it is said below, a deep level stays put while those edges move, so its depth changes by that edge's shift.", "The level (+2/0) takes more than one electron at once (negative U), and there the charge +1 lies 0.97 eV higher.", "At a charge of +2, its nearest Al (at first 2.28 Å away) moves about 0.9 Å outwards, its 2 nearest Cu (at first 2.29 Å away) move about 0.7 Å outwards, and its nearest Ga (at first 2.32 Å away) moves about 0.75 Å outwards. At a charge of 0, its nearest Al (at first 2.28 Å away) moves about 0.25 Å inwards, its 2 nearest Cu (at first 2.29 Å away) move about 0.6 Å outwards, and its nearest Ga (at first 2.32 Å away) moves about 0.55 Å inwards. At a charge of −1, with one unpaired electron and 51% of the atoms' spin on one Ga, two Cu and one Se, one Cu atom nearby moves 1.2 Å towards the site, and then has 1 Cu at 2.50 Å, 1 Ga at 2.50 Å, 1 Al at 2.54 Å and 2 Se at 2.71 to 2.74 Å, while one other Cu atom moves 0.6 Å towards the site. At a charge of −2, one Cu atom nearby moves 1.3 Å towards the site, and then has 1 Ga at 2.40 Å, 1 Al at 2.46 Å, 1 Cu at 2.47 Å and 2 Se at 2.76 to 2.88 Å, while one other Cu atom moves 0.7 Å.", "At a charge of −4 it or the atoms near it can rearrange, but the best such structure that was found misses being stable by 0.75 eV where it comes nearest: one Cu atom nearby moves 1.0 Å towards the site, and then has 1 Cu at 2.37 Å, 2 Se at 2.37 to 2.67 Å and 1 Al at 2.44 Å.", "These energies put the crystal 30 meV per atom above its competing phases of other formulas, which is within the functional's error, so it is taken as level with them, which narrows the chemical potentials' range or fixes them.", "At a charge of −1 the defect can capture a hole from the valence-band top, which frees 1.55 eV. The atoms then rearrange, by 19.2 amu^½ Å in mass-weighted distance, and give 0.25 eV to phonons, so the emission peaks at 1.30 eV. Of that relaxation, 0.04 eV is the correction for the cell's size, mostly for the ions' polarisation beyond it. The motion and its forces are only those within the cell. An atom moves by 1.5 Å or more, so that distance is too long if a like site lies nearer. By the forces that set off that motion, the phonons' mean energy is 22 meV, and so the Huang–Rhys factor is 11. That makes the band 0.17 eV wide at half its height in the cold, and 0.27 eV at 300 K. The two states' parabolas cross 1.7 eV up, which is the classical barrier to capture without light. Any error in HSE06's gap passes into these energies. One pair of parabolas doesn't describe so long a move, so the phonons' energy, the Huang–Rhys factor and the barrier can't be trusted. In our tests in GaN, this method's emission peaks were 0.15 to 0.9 eV too low.", "That near the conduction-band bottom, and at so high a charge, (−1/−2) may not lie in the gap at all, given the error of the correction for the cell's size.", "The size correction reaches 2.7 eV, so the energy at a charge of −3 and −4 is less sure. The level (+2/0) lies inside r²SCAN's own valence band, and would leave the gap if it moved with that edge to HSE06's. Only the nearest neighbours are listed, so longer bonds may be left out."]}, "run_times": {"this_property": ["Our DFT code, r²SCAN single point (8 atoms, 75 k-points): 11 s on 4 vCPUs (Intel Xeon 6975P-C).", "Our DFT code, HSE06 single point with band energies (8 atoms, 112 k-points, bands at 3 k-points): 2.0 min on 16 vCPUs (AMD EPYC).", "Our DFT code, r²SCAN single point with band energies (8 atoms, 128 k-points, bands at 4 k-points): 14 s on 4 vCPUs (AMD EPYC).", "Our DFT code, r²SCAN DFPT Γ-point phonons, permittivity and Born charges with their ground state (8 atoms, 128 k-points, further k-points of its own for the field's response): 93 s on 16 vCPUs (AMD EPYC).", "pydefect, finite-size charge corrections, 23 runs: 2 to 4 s each on 4 vCPUs, summing to 53 s.", "Its runs, timed or not, include those on the perfect crystal, and any on an element, but not those behind its hull of competing phases."]}}